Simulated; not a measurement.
{"formula": "La3Sn4", "space_group": "Cmcm", "property": "orbital make-up of the electronic states", "method": {"name": "r²SCAN, with Löwdin's projections of the states", "program": "our DFT code", "known_error": "In our tests on 61 crystals, our DFT code and VASP agreed within 0.05 eV on a centre and 1 point on a share nine times in ten, but another choice of orbitals often changes a share by 10 to 60% of itself, and typically moves a centre by 0.1 eV, or by 0.3 for an early metal's d and 0.7 for a metal's p."}, "notes": ["Our DFT code projects the states on free atoms' orbitals, made orthogonal by Löwdin's method, and our own script averages over energy, so counts and shares are approximate.", "A shell's centre is the mean energy of the middle 80% of its filled states, over all its element's atoms, and its marks are the means around their 10% and 90% points. Its count includes its share of the bonds, so a formally empty shell has one too.", "Energies are from the Fermi level, and states are counted down to −12 eV, or −17 for La 5d, Sn 5s and Sn 5p. A shell may have gaps between its marks, so its centre is a mean and needn't be a level. Weight in a distant band can pull a mark far out, and the centre too.", "Densities of states are of both spins, and are converged to about 5%, except beside narrow peaks and in dips. Those at the Fermi level are averaged over about 0.1 eV, so beside a steep edge they take in its tail.", "The rest of the states lies in shells that aren't named, such as most elements' outer s, or in no orbital, as between the atoms. Most metals' empty p shells aren't projected on, so their neighbours' counts and shares take in part of that weight.", "The d shell of La is wide enough to take in part of the neighbours' states, so its weight in the filled states and at the Fermi level can be too high.", "The f shell of La is empty in the free atom, so its count is mixed in from other states, and its weight in the filled states and at the Fermi level depends much on the projection.", "These states are calculated without spin–orbit coupling, which would split Sn 5p."], "structure": {"cell": {"a": 4.578, "b": 11.982, "c": 15.995}, "sites": [["La", "4c", 0, 0.0447, 0.25], ["La", "8f", 0, 0.3288, 0.097], ["Sn", "4a", 0, 0, 0], ["Sn", "4c", 0, 0.7737, 0.25], ["Sn", "8f", 0, 0.3829, 0.6077]], "relaxed_in": "r²SCAN", "starting_structure": "a calculated one from the Materials Project"}, "values": {"filled_shells": {"La 5d": {"electrons_per_atom": 2.1, "centre_eV": -1.71, "lower_mark_eV": -6.3, "upper_mark_eV": -0.3}, "La 4f": {"electrons_per_atom": 0.1, "centre_eV": -1.25, "lower_mark_eV": -4.3, "upper_mark_eV": -0.3}, "Sn 5s": {"electrons_per_atom": 1.4, "centre_eV": -7.03, "lower_mark_eV": -8.7, "upper_mark_eV": -3.5}, "Sn 5p": {"electrons_per_atom": 2.7, "centre_eV": -1.94, "lower_mark_eV": -5.1, "upper_mark_eV": -0.6}}, "states_at_the_fermi_level_per_eV_per_atom": 0.4, "mean_states_per_eV_per_atom_in_ranges_from_the_fermi_level": {"−1.5 to 0 eV": 0.87, "−0.3 to 0 eV": 0.48, "0 to 0.3 eV": 0.35, "0 to 1.5 eV": 0.61}, "shares_at_the_fermi_level_percent": {"La 5d": 61, "Sn 5p": 26, "La 4f": 5, "Sn 5s": 3, "the rest": 5}, "states_at_the_fermi_level_per_eV_per_atom_of_its_element": {"La 5d": 0.57, "La 4f": 0.043, "Sn 5s": 0.023, "Sn 5p": 0.18}}, "ground_state": {"method": "r²SCAN", "program": "our DFT code", "energy_above_hull_meV_per_atom": 0, "magnetic_order": "none"}, "notes_on_the_results": {"notes": ["Within 1.5 eV of the Fermi level the density of states, per eV and atom and averaged over about 0.1 eV, is highest (1.36) at the upper end of that range. Within 1.5 eV of the Fermi level it is lowest (0.31) at +0.40 eV."]}, "run_times": {"this_property": ["Our DFT code, r²SCAN single point with density of states (14 atoms, 192 k-points, 1,125-point k-mesh for the density of states): 69 s on 16 vCPUs (AMD EPYC)."]}}